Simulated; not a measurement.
{"formula": "Pa3PuO8", "space_group": "Pm-3m", "property": "relaxed structure and formation energy", "method": {"name": "r²SCAN", "program": "dft", "known_error": "On compounds of Pa to Cm in our tests, with or without rVV10, it missed over 50 measured formation enthalpies by 0.07 to 0.08 eV per atom and 147 volumes by 2.2% on average."}, "notes": ["A learned potential took the relaxation's first steps, and DFT finished it. No distortion of lower symmetry was looked for, except any that an order of spins or orbitals brings, so the crystal may be unstable against one.", "The values with spin–orbit coupling rest on a further run, with no atom moved and the spins started along c. All the others leave it out. With Pa to Cm we haven't tested the coupling's effect on the formation energy against measurement, and it can differ much between functionals and between programs.", "The hull is built from a list of measured and predicted phases of these elements, in the same method. Most of those were relaxed by a learned potential and then loosely by DFT, which in a few left the potential's cell as it was.", "In our tests the cohesive energies of Th to Cm missed by up to 1 eV per atom.", "The density takes Pu's mass number as 244.", "The states at the Fermi level are averaged over about 0.1 eV.", "Our list of phases has no other structure of this formula, so none was compared.", "Few compounds of Pa have been made, so a missing competing phase is likelier than usual.", "A partly filled 5f shell has several states in r²SCAN, and a calculation can end in one that is up to 0.1 eV per atom above the lowest, with another gap and another ranking of the magnetic orders.", "The moments on protactinium and plutonium are the spins alone, without the orbital moment, which opposes the spin and is usually as large or larger. The real moments on protactinium and plutonium, and their order, may be quite different, or they may vanish. With five 5f electrons plutonium's real moment is about 1 μB at most, and with six it is zero, so a larger spin here doesn't mean a larger real moment.", "Protactinium and plutonium have no stable isotopes, so this crystal is radioactive.", "r²SCAN can give a metal moments that are too large, or that the real one lacks, and can choose the wrong order."], "caution": "Some of these results are doubtful; see the notes after them.", "values": {"formation_energy_eV_per_atom": -3.871, "energy_above_hull_meV_per_atom": 0, "cohesive_energy_eV_per_atom": 7.63, "band_gap_eV": 0.0, "states_at_fermi_level_per_eV_per_atom": 0.48, "unenhanced_sommerfeld_coefficient_mJ_per_K2_per_mol_of_atoms": 1.14, "density_g_per_cm3": 10.93, "volume_Å3_per_atom": 13.49, "magnetic_order": "ferromagnetic", "kind_of_order_is_decided_in_this_method": false, "net_moment_μB_per_formula_unit": 7.0, "formation_energy_with_spin_orbit_eV_per_atom": -3.884, "band_gap_with_spin_orbit_eV": 0.0, "states_at_fermi_level_with_spin_orbit_per_eV_per_atom": 0.59, "dimensions_of_bonding": 3, "is_polar": false, "nearest_neighbours_Å": {"Pa–O": 2.34, "Pu–O": 2.42}, "neighbours": {"Pa": "8 O at 2.34 Å [PaO₈ cube]", "Pu": "8 O at 2.42 Å [PuO₈ cube]", "O": "3 Pa at 2.34 Å and 1 Pu at 2.42 Å"}, "shortest_distances_of_other_pairs_Å": {"Pa–Pa": 3.85, "Pa–Pu": 3.85}, "lowest_mixture_of_other_formulas": [{"formula": "PaO2", "space_group": "Fm-3m", "share_of_atoms": 0.5, "formation_energy_eV_per_atom": -3.833, "structure_is_from": "the Materials Project"}, {"formula": "PaPuO4", "space_group": "P4/mmm", "share_of_atoms": 0.5, "formation_energy_eV_per_atom": -3.861, "structure_is_from": "the Materials Project"}], "energy_above_that_mixture_meV_per_atom": -24}, "structure": {"cell": {"a": 5.449}, "sites": [["Pa", "3c", 0, 0.5, 0.5], ["Pu", "1a", 0, 0, 0], ["O", "8g", 0.2559, 0.2559, 0.2559]], "relaxed_in": "r²SCAN", "before_relaxation": {"source": "a calculated one from the Alexandria database", "space_group": "Pm-3m", "cell": {"a": 5.462}, "sites": [["Pa", "3c", 0, 0.5, 0.5], ["Pu", "1a", 0, 0, 0], ["O", "8g", 0.2558, 0.2558, 0.2558]]}}, "notes_on_the_results": {"notes": ["Through its 8 O, Pa shares edges with 8 Pa and 4 Pu. Through its 8 O, Pu shares edges with 12 Pa.", "The formation energy is relative to tetragonal Pa, distorted δ-Pu (not its usual form, antiferromagnetic in r²SCAN, unlike the real metal) and O₂ molecules.", "The relaxed crystal is itself among the listed phases, one from Alexandria.", "The magnetic order is undecided, since the lowest states are too close to rank with confidence.", "r²SCAN puts the filled 5f levels of protactinium and plutonium too high and the empty ones too low, which can close a gap, and then makes its magnetic order unreliable. Such salts are usually insulators, so the real crystal may well have a gap."]}, "run_times": {"relaxation_and_ground_state": ["The learned potential PET-OMat, first guess at the structure, which DFT may not use (12 atoms): 8 s on 4 vCPUs (Intel Xeon).", "r²SCAN single point, 19 runs (spin-polarised): from 22 s (12 atoms, 54 k-points) to 12 min (24 atoms, 64 k-points, light settings) on 4 vCPUs (Intel Xeon), summing to 37 min.", "r²SCAN single point, 3 runs (24 atoms, spin-polarised): from 35 s (4×4×4 k-mesh, light settings) to 3.6 min (432 k-points) on 16 vCPUs (Intel Xeon), summing to 5.8 min.", "r²SCAN relaxation, 7 runs (spin-polarised): from 59 s (12 atoms, 256 k-points, 5 steps) to 10 min (24 atoms, 5×5×5 k-mesh, 10 steps) on 16 vCPUs (Intel Xeon), summing to 24 min.", "r²SCAN single point with band energies, 3 runs (12 atoms, 588 k-points, spin-polarised): from 60 s (bands at 35 k-points) to 1.7 min (bands at 17 k-points) on 16 vCPUs (Intel Xeon), summing to 3.8 min.", "r²SCAN single point with density of states (12 atoms, 108 k-points, 864-point k-mesh for the density of states, spin-polarised): 28 s on 16 vCPUs (Intel Xeon).", "r²SCAN+SOC single point with density of states (12 atoms, 108 k-points, 864-point k-mesh for the density of states): 7.1 min on 16 vCPUs (Intel Xeon).", "Together these used 14 vCPU-hours."]}}